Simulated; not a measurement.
{"formula": "Ba4Ga2O7", "space_group": "P2_1/c", "property": "vacancy", "of": {"defect": "Ga vacancy", "site": ["Ga", "4e", 0.0661, 0.0737, 0.2036], "charge": 0}, "method": {"name": "r²SCAN supercell, relaxed in a fixed cell", "program": "dft", "known_error": "In 25 pure metals the vacancy's energy was 0.3 eV from the measured one on average and up to 1.1 eV off, and five vacancies other than O's in compounds with a gap were 0.2 to 1.1 eV too low; no alloy or metallic compound was checked, and of magnetic compounds only two oxides, whose O vacancies were 0.3 and 0.9 eV too high."}, "notes": ["It is in a supercell of 156 atoms that repeats every 12.9 Å.", "In the compound the chemical potential of Ga is at most its element's, and wherever it is lower, the vacancy costs less by as much.", "Only the neutral defect was calculated, though in a crystal with a gap a charged one may cost less.", "An element's sites are numbered in the order in which the structure lists them.", "The remaining notes are on the crystal's structure and ground state.", "The gap in r²SCAN is typically 20 to 30% too narrow, by our tests."], "caution": "Some of these results are doubtful; see the notes after them.", "structure": {"cell": {"a": 17.72, "b": 10.683, "c": 7.293, "beta": 98.77}, "sites": [["Ba", "4e", 0.0773, 0.0841, 0.6754], ["Ba", "4e", 0.0964, 0.7144, 0.5066], ["Ba", "4e", 0.2452, 0.2142, 0.9566], ["Ba", "4e", 0.2503, 0.5452, 0.7945], ["Ba", "4e", 0.4043, 0.7365, 0.5486], ["Ba", "4e", 0.4194, 0.1044, 0.6696], ["Ga", "4e", 0.0661, 0.0737, 0.2036], ["Ga", "4e", 0.2652, 0.5599, 0.299], ["Ga", "4e", 0.4106, 0.071, 0.187], ["O", "2a", 0, 0, 0], ["O", "4e", 0.0064, 0.6559, 0.1816], ["O", "4e", 0.1001, 0.5682, 0.8381], ["O", "4e", 0.1418, 0.1848, 0.1793], ["O", "4e", 0.1827, 0.5344, 0.4186], ["O", "4e", 0.2609, 0.0613, 0.6176], ["O", "4e", 0.2842, 0.7196, 0.2319], ["O", "4e", 0.3445, 0.1773, 0.2837], ["O", "4e", 0.3524, 0.0023, 0.9682], ["O", "4e", 0.4254, 0.5638, 0.8481], ["O", "4e", 0.4946, 0.1603, 0.1497]], "relaxed_in": "r²SCAN", "starting_structure": "a measured one from the Crystallography Open Database"}, "values": {"formation_energy_with_its_atom_put_in_its_element_eV": 6.86, "the_same_with_no_atom_moved_eV": 9.23, "element_as": "α-Ga (space group Cmce)", "change_of_net_moment_muB": 1.0}, "ground_state": {"method": "r²SCAN", "program": "dft", "energy_above_hull_meV_per_atom": 0, "magnetic_order": "none"}, "notes_on_the_results": {"notes": ["Of the sites that DFT relaxed, the cheapest is Ga1.", "Relaxing moves the nearest atoms: 4 O by between 0.29 Å inwards and 0.38 Å outwards. That counts only the distance from the site, and the whole move is up to 1.06 Å. The distances that shorten by 0.4 Å or more, to under 3.6 Å, are 2 Ba–O from 3.04 to 2.57 Å, 1 Ba–O from 4.10 to 2.79 Å, 2 Ba–O from 3.37 to 2.84 Å, 1 O–O from 2.97 to 1.34 Å, 2 Ba–O from 3.35 to 2.92 Å, 1 O–O from 3.90 to 3.22 Å and 1 more, which may include new bonds. One further Ba atom moves by 0.6 Å.", "The crystal's gap in r²SCAN is 4.13 eV, and the vacancy leaves 1.0 electrons in it, about 0.4 eV above the valence band, and 1.0 empty states in it, about 0.9 eV above the valence band. Further filled levels lie up to about 0.1 eV above the valence band.", "Many real oxides, nitrides and halides trap a hole on one or two anions beside a cation's vacancy, and a functional without exact exchange tends to spread it. So such a vacancy's empty levels may lie much deeper in the gap, and nothing here shows that it is a shallow acceptor.", "A learned potential (PET-OMat) gave DFT its first guesses. It also pushed the atoms around this vacancy to look for other minima, and the lowest that it reached in that way led DFT to the same energy as another starting structure. From the undistorted crystal, DFT reached the same energy. 16 further starting structures for DFT, on two of the sites, had a new bond between two of the vacancy's anions, or one anion moved into the empty site. Those gave no clearly lower form. Also relaxed: Ga2 from a starting structure with an anion in the empty site, 0.23 eV higher (its largest move is O's 2.21 Å, its shortest new contact is O–O at 1.33 Å and its highest filled level lies about 0.6 eV above the valence band); Ga2 from a starting structure with an anion in the empty site, 0.30 eV higher (its largest move is O's 1.76 Å, its shortest new contact is O–O at 1.36 Å and its highest filled level lies about 0.5 eV above the valence band); Ga2 from a starting structure with an anion in the empty site, 0.38 eV higher (its largest move is O's 1.84 Å, its shortest new contact is O–O at 1.33 Å and its highest filled level lies about 0.4 eV above the valence band); Ga1 from a starting structure with an anion in the empty site, 0.45 eV higher; Ga2 from a starting structure with bonded anions, 0.50 eV higher; Ga2 from a pushed guess, 0.62 eV higher; Ga1 from a starting structure with bonded anions, 0.77 eV higher; Ga2 from the undistorted crystal, 1.12 eV higher; Ga1 from a starting structure with an anion in the empty site, 1.19 eV higher; Ga2 from a starting structure with bonded anions, 1.31 eV higher; Ga1 from a starting structure with bonded anions, 1.49 eV higher; Ga1 from a starting structure with bonded anions, 1.54 eV higher; and 3 more. A further site was relaxed only with that potential, which can't rule out Ga3."]}, "run_times": {"this_property": ["Choice of a supercell: 2 s on 16 vCPUs (AMD EPYC).", "The learned potential PET-OMat, relaxations of a supercell with a vacancy (155 atoms, 3 defect positions): 4.7 min on 16 vCPUs (AMD EPYC).", "r²SCAN relaxation in a fixed cell, 43 runs (3 k-points): from 2.0 min (155 atoms, 10 steps) to 28 min (155 atoms, spin-polarised, 27 steps) on 16 vCPUs, summing to 4.3 h.", "r²SCAN single point, 47 runs: from 10 s (78 atoms, 6 k-points) to 7.3 min (155 atoms, 3 k-points, spin-polarised) on 16 vCPUs, summing to 2.2 h.", "Together these used 105 vCPU-hours.", "Its runs, timed or not, include those on the perfect crystal, but not any shared ones behind its element's energy."]}}